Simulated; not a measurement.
{"formula": "RuPd3Pt12", "space_group": "P4/mmm", "property": "Mössbauer parameters", "of": {"nucleus": "99Ru"}, "method": {"name": "r²SCAN", "program": "dft", "known_error": "In our tests its isomer shifts missed 11 measured ones by 0.06 mm/s on average, of a range of 1.9."}, "notes": ["The parameters are for atoms at rest. Velocities are for the γ ray of 89.4 keV. The coupling is eQVzz, for the excited level's tabulated quadrupole moment Q of +231 mb (Stone, IAEA, INDC(NDS)-0833, 2021).", "The hyperfine field rests on the calculated magnetic order, leaves out its orbital and dipolar parts, which can be as large, and isn't given as a value. In our tests on two oxides, with parallel spins, it was 0.9 and 2.9 times the measured one.", "The isomer shift is against Ru metal, from the density at the nucleus by a straight line that is fitted to the measured shifts of 11 sites. Four of those are complex ions, which we calculated in salts of our own choice. We haven't compared this nucleus's calculated couplings with measured ones.", "Spin–orbit coupling is left out, which can move the gradients at and beside Pt. In our tests it moved some heavy elements' by next to nothing, and Bi's in Bi₂Se₃ by over half.", "The gradients are those of the magnetic state, whose order, uneven filling of the orbitals or slight distortion can give a site a gradient or an asymmetry that the structure's symmetry forbids.", "The remaining notes are on the crystal's structure and ground state.", "The magnetic orders were compared without spin–orbit coupling, which is strong on Ru, and can change which is lowest.", "r²SCAN can give a metal moments that are too large, or that the real one lacks, and can choose the wrong order."], "values": {"sites": {"Ru": {"isomer_shift_mm_per_s": -0.42, "quadrupole_coupling_mm_per_s": 0.16, "Vzz_1e21_V_per_m2": 2.1, "asymmetry": 0, "Vzz_axis": "along c", "contact_hyperfine_field_T": null}}}, "structure": {"cell": {"a": 3.925, "c": 15.714}, "sites": [["Ru", "1a", 0, 0, 0], ["Pd", "1b", 0, 0, 0.5], ["Pd", "2g", 0, 0, 0.2488], ["Pt", "1c", 0.5, 0.5, 0], ["Pt", "1d", 0.5, 0.5, 0.5], ["Pt", "2h", 0.5, 0.5, 0.2495], ["Pt", "4i", 0, 0.5, 0.1226], ["Pt", "4i", 0, 0.5, 0.3749]], "relaxed_in": "r²SCAN", "starting_structure": "a calculated one from the Alexandria database"}, "ground_state": {"method": "r²SCAN", "program": "dft", "energy_above_hull_meV_per_atom": 9, "magnetic_order": "ferromagnetic"}, "notes_on_the_results": {"notes": ["At Ru the calculation gives a contact hyperfine field of −40.1 T, counted as positive along the crystal's net spin moment.", "By Löwdin's projections, Ru's d orbitals hold 7.10 electrons, and dxy + dx²−y² − (dxz + dyz)/2 − dz² is +0.10, with z along the axis of Vzz. These counts move charge from anions to cations, so they compare only between sites with like neighbours, and to about 0.03 electron. A positive imbalance makes Vzz more positive, but uneven p orbitals, which aren't counted, often outweigh it."]}, "run_times": {"this_property": ["r²SCAN single point with electric field gradients, 2 runs (16 atoms, spin-polarised): 38 s (392 k-points) and 48 s (768 k-points) on 16 vCPUs (AMD EPYC).", "r²SCAN single point (16 atoms, 1,152 k-points, spin-polarised): 83 s on 16 vCPUs (AMD EPYC).", "Together these used 45 vCPU-minutes."]}}